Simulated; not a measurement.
{"formula": "C14H18BrNOS", "space_group": "P2_1", "property": "band gap", "method": {"name": "HSE06, without phonons or spin–orbit coupling, but for the values that name the coupling", "program": "dft", "known_error": "In our tests on crystals of molecules or rare-gas atoms, HSE06's gap was 2 to 4.6 eV narrower than our G₀W₀'s and 3.8 narrower than one measured band gap, though 0.3 above one edge of absorption."}, "notes": ["Coordinates of k are in the reciprocal axes of the conventional cell."], "caution": "The crystal's structure or ground state is in some doubt; see the notes after the results.", "structure": {"cell": {"a": 11.1, "b": 4.901, "c": 13.128, "beta": 92.37}, "sites": [["C", "2a", 0.0467, 0, 0.2354], ["C", "2a", 0.0342, 0.636, 0.1131], ["C", "2a", 0.0779, 0.5228, 0.7678], ["C", "2a", 0.0911, 0.154, 0.8903], ["C", "2a", 0.1046, 0.8077, 0.1761], ["C", "2a", 0.1184, 0.1262, 0.5321], ["C", "2a", 0.1457, 0.3482, 0.8305], ["C", "2a", 0.2018, 0.9202, 0.4842], ["C", "2a", 0.2403, 0.7955, 0.1821], ["C", "2a", 0.2997, 0.7678, 0.0827], ["C", "2a", 0.3076, 0.8304, 0.5541], ["C", "2a", 0.3836, 0.9407, 0.0528], ["C", "2a", 0.391, 0.0671, 0.5803], ["C", "2a", 0.4261, 0.661, 0.3191], ["H", "2a", 0.042, 0.174, 0.4801], ["H", "2a", 0.0998, 0.1366, 0.2842], ["H", "2a", 0.0761, 0.4836, 0.0662], ["H", "2a", 0.0818, 0.0486, 0.6027], ["H", "2a", 0.1215, 0.6759, 0.7228], ["H", "2a", 0.1453, 0.0187, 0.9387], ["H", "2a", 0.1643, 0.318, 0.5506], ["H", "2a", 0.1501, 0.7406, 0.4593], ["H", "2a", 0.2381, 0.0073, 0.415], ["H", "2a", 0.2755, -0.0249, 0.2223], ["H", "2a", 0.2741, 0.5934, 0.0353], ["H", "2a", 0.2757, 0.7414, 0.6247], ["H", "2a", 0.3583, 0.6697, 0.5167], ["H", "2a", 0.3448, 0.2239, 0.6229], ["H", "2a", 0.4107, 0.1148, 0.0996], ["H", "2a", 0.4266, 0.915, -0.0192], ["H", "2a", 0.4205, 0.162, 0.5098], ["H", "2a", 0.4888, 0.2754, 0.3466], ["O", "2a", 0.4412, 0.9089, 0.3229], ["N", "2a", 0.5039, 0.4778, 0.3586], ["S", "2a", 0.2903, 0.509, 0.2648], ["Br", "2a", 0.3167, 0.3787, 0.8326]], "relaxed_in": "r²SCAN+rVV10", "starting_structure": "a measured one from the Crystallography Open Database"}, "values": {"band_gap_eV": 4.68, "gap_type": "indirect", "valence_top_at": "zone-boundary point k = (0.5, 0.5, −0.5)", "conduction_bottom_at": "zone-boundary point k = (0.5, 0, −0.5)", "least_direct_gap_eV": 4.73, "least_direct_gap_at": "zone-boundary point k = (0.5, 0, −0.5)", "band_gap_with_spin_orbit_eV": 4.68}, "ground_state": {"method": "r²SCAN+rVV10", "program": "dft", "energy_above_hull_meV_per_atom": 180, "band_gap_eV": 3.77, "magnetic_order": "none"}, "notes_on_the_results": {"notes": ["Spin–orbit coupling doesn't change the gap in r²SCAN on this structure, and so is taken not to change HSE06's.", "The remaining notes are on the crystal's structure and ground state.", "The crystal's relaxation moved far from the starting structure.", "Its volume ends 10% smaller and its cell's c ends 8% shorter than in the measured structure from which it began. The calculation leaves out thermal and zero-point expansion."]}, "run_times": {"this_property": ["HSE06 single point with band energies (72 atoms, 8 k-points, bands at 6 k-points): 33 s on 32 vCPUs (Intel Xeon).", "r²SCAN single point, 2 runs (72 atoms): 12 s (12 k-points) and 29 s (72 k-points) on 16 vCPUs (AMD EPYC).", "r²SCAN single point with band energies, 5 runs (72 atoms, 12 k-points): from 17 s (bands at 10 k-points) to 47 s (bands at 60 k-points) on 16 vCPUs, summing to 2.4 min.", "r²SCAN+SOC single point with band energies (72 atoms, 12 k-points, with a search for the band edges over many further k-points): 2.7 min on 16 vCPUs (AMD EPYC).", "Together these used 1.8 vCPU-hours.", "Of these, the runs added for a study of the band edges with spin–orbit coupling (methods run: r²SCAN, r²SCAN+SOC) used 93 vCPU-minutes.", "A calculation may also rest on runs that weren't added for it."]}}